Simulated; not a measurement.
{"formula": "InGa2UCl8", "space_group": "P2/m", "property": "refractive index and optical absorption", "method": {"name": "r²SCAN+rVV10 by independent particles, moved to HSE06's gap, without excitons, local fields, phonons or spin–orbit coupling", "program": "dft", "known_error": "We have no test on magnets, and in our tests on 54 other crystals with direct gaps over 1.2 eV, it missed the refractive index measured below the gap by 3% on average."}, "notes": ["Spin–orbit coupling, which is left out, splits a partly filled f shell, and may change the gap and this spectrum markedly.", "The onsets share the error of HSE06's gap. We have no test on such magnets, and in our tests on four magnetic dioxides of actinides HSE06 missed the measured gap by 0.3 eV on average.", "The remaining notes are on the crystal's structure and ground state.", "A partly filled 5f shell has several states in r²SCAN, and a calculation can end in one that is up to 0.1 eV per atom above the lowest, with another gap and another ranking of the magnetic orders. In our tests against measurement, r²SCAN bound uranium's fluorides and chlorides too strongly, by 0.06 to 0.24 eV per atom, and most at its highest valences.", "The ground state's moments on uranium are the spins alone, without the orbital moments that spin–orbit coupling brings. The real moments on uranium, and their order, may be quite different, or they may vanish.", "r²SCAN puts the filled 5f levels of uranium too high and the empty ones too low, so the real gap may be much wider than r²SCAN's, as it was by 1.5 to 2 eV in our tests of three dioxides.", "With spin–orbit coupling a gap in r²SCAN+rVV10 is usually too narrow, so it needn't be nearer the real one than the gap without.", "r²SCAN+rVV10 can choose the wrong magnetic order, or give one to a crystal that really has none."], "caution": "The crystal's structure or ground state is in some doubt; see the notes after the results.", "structure": {"cell": {"a": 6.889, "b": 8.924, "c": 6.236, "beta": 95.14}, "sites": [["In", "1a", 0, 0, 0], ["Ga", "2l", 0.5, 0.2167, 0.5], ["U", "1b", 0, 0.5, 0], ["Cl", "2m", 0.2519, 0, 0.4265], ["Cl", "2n", 0.2008, 0.5, 0.3549], ["Cl", "4o", 0.2221, 0.2922, 0.8806]], "relaxed_in": "r²SCAN+rVV10", "starting_structure": "a calculated one from the Alexandria database"}, "values": {"refractive_index_at_long_wavelengths": 2.08, "electronic_permittivity": 4.33, "refractive_index_at_589_nm": 1.98, "refractive_index_at_589_nm_by_polarisation": {"at 26° from a": 1.78, "at 31° from c": 1.98, "along b": 2.16}, "birefringence_at_long_wavelengths": 0.168, "birefringence_at_589_nm": 0.375, "abbe_number": null, "onset_of_direct_absorption_at_1_per_μm_eV": 1.71, "onset_above_band_gap_eV": 0.06, "onset_of_direct_absorption_at_10_per_μm_eV": 1.87, "direct_absorption_at_589_nm_per_μm": 16, "efficiency_of_an_ideal_solar_cell_0.5_μm_thick_by_direct_absorption_percent": 27.7}, "ground_state": {"method": "r²SCAN+rVV10", "program": "dft", "energy_above_hull_meV_per_atom": 206, "magnetic_order": "antiferromagnetic", "kind_of_order_is_decided_in_this_method": false}, "notes_on_the_results": {"notes": ["Every transition is moved up by 0.68 eV, which makes the least direct gap 1.65 eV, as in HSE06. That is also its band gap.", "The transition across r²SCAN+rVV10's least direct gap is weak: its Kane energy 2|p|²/m is 0.02 eV, as a mean over polarisations. No transition at that point up to 3.0 eV higher has a mean Kane energy of 1 eV.", "Some polarisation reaches 1 per μm at 1.67 eV, and at 1.78 eV all of them do, a spread of 0.11 eV. The first polarisation lies at 17° from a and the last at 34° from a, 51° apart.", "Up to 9 eV, the mean ε₂, smoothed by 0.1 eV, has peaks of 3.1 at 2.0 eV, 1.8 at 4.0 eV, 4.5 at 5.8 eV and 5.4 at 7.1 eV.", "Light of 589 nm lies above the direct gap, so the index there is the real part of a complex one, which we haven't tested and which can change fast with the wavelength. The mean index doesn't rise from 656 nm to 486, where it is 2.56 and 1.98, so it has no Abbe number.", "Sunlight (AM1.5G) offers 24.2 mA/cm² above the band gap of 1.65 eV, of which a film 500 nm thick on a mirror, with no reflection at its front, absorbs 22.4. With only the radiative loss of a perfect absorber with that gap, a film's efficiency would be 27.7%.", "In a magnet one shift for all transitions is crude, and those within an ion's own shell, which colour many such crystals, are missing. Local fields would lower the index and the absorption most for light polarised perpendicular to its layers. In our tests on four layered semiconductors, that index less the one within the layers was 0.2 to 0.6 too high, so a large birefringence may be half the real one, and a small one many times too small or of the wrong sign. With uranium, spin–orbit coupling could lower the edge by anything from almost nothing to about 1.2 eV, and no value from this spectrum is corrected for that. If p, d or f levels of uranium form a band edge, spin–orbit coupling mixes them, which can brighten a weak or forbidden transition, though not one that parity forbids, and can shrink the spread between polarisations. r²SCAN+rVV10 misplaces the f levels of uranium, so the transitions from or to them are unreliable.", "The remaining notes are on the crystal's structure and ground state.", "The crystal's relaxation moved far from the starting structure.", "The magnetic order is undecided, since the lowest states are too close to rank with confidence.", "The gap depends on the order: in r²SCAN+rVV10 and on the same k-points, another state, with a net moment of 1.0 μB per formula unit, has a gap that is 0.07 eV narrower."]}, "run_times": {"this_property": ["HSE06 single point with band energies, 2 runs (24 atoms, 12 k-points, bands at 4 k-points, spin-polarised): 6.4 to 7.4 min each on 32 vCPUs (Intel Xeon).", "PBEsol+U single point, 2 runs (24 atoms, 5 k-points, spin-polarised): 24 to 34 s each on 4 vCPUs (Intel Xeon).", "PBEsol+U search for the lowest filling of the orbitals (24 atoms, 5 k-points, spin-polarised, light settings): 93 s on 4 vCPUs (Intel Xeon).", "r²SCAN+rVV10 single point with independent-particle optics, 2 runs (24 atoms, 54 k-points, spin-polarised): 77 s (1 k-point for the optics, 63 empty bands) and 23 min (156 empty bands, k·p interpolation between the k-points) on 16 vCPUs.", "Together these used 14 vCPU-hours."]}}